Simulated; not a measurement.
{"formula": "LaY7O12", "space_group": "C2/c", "property": "Raman spectrum", "method": {"name": "harmonic modes at Γ, from force constants, Born charges and Raman tensors by perturbation theory in r²SCAN, with Placzek's formula for a powder's areas at 532 nm and 300 K, off resonance", "program": "The DFT code, with our own scripts for the modes, their symmetries and their areas", "known_error": "In our tests on 40 insulators, half of 110 measured Raman lines were met within 1.4%, and nine in ten within 7%; the line of largest area was the one that is measured strongest in 8 of 10 crystals (whose spectra we took from memory), and no efficiency was set against a measured one."}, "notes": ["Strongest means of largest area. Widths aren't calculated, and a narrow line may stand taller.", "Only a few kinds of bond are examined in naming a mode's motion, so it may also stretch others.", "The remaining notes are on the crystal's structure and ground state.", "The gap in r²SCAN is typically 20 to 30% too narrow, by our tests."], "caution": "Some of these results are doubtful; see the notes after them.", "structure": {"cell": {"a": 15.083, "b": 10.706, "c": 10.697, "beta": 134.75}, "sites": [["La", "4a", 0, 0, 0], ["Y", "4b", 0, 0.5, 0], ["Y", "4e", 0, 0.2235, 0.25], ["Y", "4e", 0, 0.7151, 0.25], ["Y", "8f", 0.2194, 0.2513, 0.721], ["Y", "8f", 0.2463, 0.4982, 0.5269], ["O", "8f", 0.0967, 0.3718, 0.4577], ["O", "8f", 0.1067, 0.1333, 0.7555], ["O", "8f", 0.1278, 0.3584, 0.0296], ["O", "8f", 0.1333, 0.1453, 0.2381], ["O", "8f", 0.1407, 0.404, 0.7699], ["O", "8f", 0.1463, 0.107, 0.5146]], "relaxed_in": "r²SCAN", "starting_structure": "an ordered model of a disordered alloy, made by putting other elements into a structure from the Materials Project or the Crystallography Open Database and relaxing it with the learned potential PET-OMat"}, "values": {"lines_allowed_by_symmetry": 54, "strongest_line_cm-1": 360, "strongest_line_percent_of_area": 20, "strongest_line_efficiency_1e-9_per_cm_per_sr": 48, "total_efficiency_1e-9_per_cm_per_sr": 240, "lines": [{"frequency_cm-1": 126, "symmetry": "Bg", "area_percent_of_strongest": 4, "kinetic_energy_and_motion": "Y 92%"}, {"frequency_cm-1": 127, "symmetry": "Ag", "area_percent_of_strongest": 5, "kinetic_energy_and_motion": "Y 92%"}, {"frequency_cm-1": 127, "symmetry": "Bg", "area_percent_of_strongest": 4, "kinetic_energy_and_motion": "Y 92%"}, {"frequency_cm-1": 132, "symmetry": "Bg", "area_percent_of_strongest": "<1", "kinetic_energy_and_motion": "Y 93%"}, {"frequency_cm-1": 134, "symmetry": "Ag", "area_percent_of_strongest": "<1", "kinetic_energy_and_motion": "Y 92%"}, {"frequency_cm-1": 135, "symmetry": "Bg", "area_percent_of_strongest": "<1", "kinetic_energy_and_motion": "Y 91%"}, {"frequency_cm-1": 152, "symmetry": "Ag", "area_percent_of_strongest": 14, "kinetic_energy_and_motion": "Y 88%"}, {"frequency_cm-1": 179, "symmetry": "Ag", "area_percent_of_strongest": "<1", "kinetic_energy_and_motion": "Y 92%"}, {"frequency_cm-1": 180, "symmetry": "Bg", "area_percent_of_strongest": "<1", "kinetic_energy_and_motion": "Y 91%"}, {"frequency_cm-1": 181, "symmetry": "Bg", "area_percent_of_strongest": "<1", "kinetic_energy_and_motion": "Y 91%"}, {"frequency_cm-1": 193, "symmetry": "Ag", "area_percent_of_strongest": "<1", "kinetic_energy_and_motion": "Y 90%"}, {"frequency_cm-1": 194, "symmetry": "Ag", "area_percent_of_strongest": "<1", "kinetic_energy_and_motion": "Y 90%"}, {"frequency_cm-1": 220, "symmetry": "Bg", "area_percent_of_strongest": "<1", "kinetic_energy_and_motion": "Y 87%"}, {"frequency_cm-1": 224, "symmetry": "Ag", "area_percent_of_strongest": "<1", "kinetic_energy_and_motion": "Y 88%"}, {"frequency_cm-1": 227, "symmetry": "Bg", "area_percent_of_strongest": "<1", "kinetic_energy_and_motion": "Y 89%"}, {"frequency_cm-1": 233, "symmetry": "Bg", "area_percent_of_strongest": "<1", "kinetic_energy_and_motion": "Y 86%"}, {"frequency_cm-1": 235, "symmetry": "Ag", "area_percent_of_strongest": "<1", "kinetic_energy_and_motion": "Y 88%"}, {"frequency_cm-1": 236, "symmetry": "Bg", "area_percent_of_strongest": "<1", "kinetic_energy_and_motion": "Y 88%"}, {"frequency_cm-1": 285, "symmetry": "Bg", "area_percent_of_strongest": "<1", "kinetic_energy_and_motion": "O 91%; stretches Y–O"}, {"frequency_cm-1": 290, "symmetry": "Ag", "area_percent_of_strongest": 2, "kinetic_energy_and_motion": "O 92%; stretches Y–O"}, {"frequency_cm-1": 293, "symmetry": "Bg", "area_percent_of_strongest": 2, "kinetic_energy_and_motion": "O 94%; stretches Y–O"}, {"frequency_cm-1": 296, "symmetry": "Bg", "area_percent_of_strongest": 4, "kinetic_energy_and_motion": "O 91%; stretches Y–O"}, {"frequency_cm-1": 296, "symmetry": "Ag", "area_percent_of_strongest": 3, "kinetic_energy_and_motion": "O 94%; stretches Y–O"}, {"frequency_cm-1": 303, "symmetry": "Bg", "area_percent_of_strongest": 3, "kinetic_energy_and_motion": "O 93%; stretches Y–O"}, {"frequency_cm-1": 310, "symmetry": "Ag", "area_percent_of_strongest": 6, "kinetic_energy_and_motion": "O 97%; stretches Y–O"}, {"frequency_cm-1": 312, "symmetry": "Ag", "area_percent_of_strongest": 6, "kinetic_energy_and_motion": "O 96%; stretches Y–O"}, {"frequency_cm-1": 332, "symmetry": "Bg", "area_percent_of_strongest": 8, "kinetic_energy_and_motion": "O 95%"}, {"frequency_cm-1": 335, "symmetry": "Ag", "area_percent_of_strongest": 2, "kinetic_energy_and_motion": "O 95%; stretches Y–O"}, {"frequency_cm-1": 340, "symmetry": "Bg", "area_percent_of_strongest": 3, "kinetic_energy_and_motion": "O 96%; stretches Y–O"}, {"frequency_cm-1": 349, "symmetry": "Ag", "area_percent_of_strongest": 6, "kinetic_energy_and_motion": "O 93%; stretches Y–O"}, {"frequency_cm-1": 360, "symmetry": "Bg", "area_percent_of_strongest": 100, "kinetic_energy_and_motion": "O 94%; stretches Y–O"}, {"frequency_cm-1": 364, "symmetry": "Ag", "area_percent_of_strongest": 35, "kinetic_energy_and_motion": "O 93%"}, {"frequency_cm-1": 366, "symmetry": "Ag", "area_percent_of_strongest": 19, "kinetic_energy_and_motion": "O 92%; stretches Y–O"}, {"frequency_cm-1": 371, "symmetry": "Ag", "area_percent_of_strongest": 71, "kinetic_energy_and_motion": "O 95%; stretches Y–O"}, {"frequency_cm-1": 372, "symmetry": "Bg", "area_percent_of_strongest": 79, "kinetic_energy_and_motion": "O 94%; stretches Y–O"}, {"frequency_cm-1": 386, "symmetry": "Bg", "area_percent_of_strongest": 15, "kinetic_energy_and_motion": "O 94%; stretches Y–O"}, {"frequency_cm-1": 389, "symmetry": "Ag", "area_percent_of_strongest": 2, "kinetic_energy_and_motion": "O 94%; stretches Y–O"}, {"frequency_cm-1": 390, "symmetry": "Bg", "area_percent_of_strongest": 17, "kinetic_energy_and_motion": "O 92%; stretches Y–O"}, {"frequency_cm-1": 409, "symmetry": "Ag", "area_percent_of_strongest": 4, "kinetic_energy_and_motion": "O 96%; stretches Y–O"}, {"frequency_cm-1": 422, "symmetry": "Bg", "area_percent_of_strongest": 1, "kinetic_energy_and_motion": "O 95%; stretches Y–O"}, {"frequency_cm-1": 423, "symmetry": "Bg", "area_percent_of_strongest": "<1", "kinetic_energy_and_motion": "O 95%; stretches Y–O"}, {"frequency_cm-1": 426, "symmetry": "Ag", "area_percent_of_strongest": "<1", "kinetic_energy_and_motion": "O 95%; stretches Y–O"}, {"frequency_cm-1": 449, "symmetry": "Bg", "area_percent_of_strongest": 20, "kinetic_energy_and_motion": "O 98%; stretches Y–O"}, {"frequency_cm-1": 451, "symmetry": "Ag", "area_percent_of_strongest": 14, "kinetic_energy_and_motion": "O 98%; stretches Y–O"}, {"frequency_cm-1": 457, "symmetry": "Bg", "area_percent_of_strongest": 10, "kinetic_energy_and_motion": "O 98%; stretches Y–O"}, {"frequency_cm-1": 521, "symmetry": "Bg", "area_percent_of_strongest": "<1", "kinetic_energy_and_motion": "O 94%"}, {"frequency_cm-1": 527, "symmetry": "Ag", "area_percent_of_strongest": 1, "kinetic_energy_and_motion": "O 94%"}, {"frequency_cm-1": 532, "symmetry": "Bg", "area_percent_of_strongest": "<1", "kinetic_energy_and_motion": "O 95%; stretches Y–O"}, {"frequency_cm-1": 551, "symmetry": "Ag", "area_percent_of_strongest": 2, "kinetic_energy_and_motion": "O 99%"}, {"frequency_cm-1": 560, "symmetry": "Ag", "area_percent_of_strongest": 2, "kinetic_energy_and_motion": "O 100%; stretches Y–O"}, {"frequency_cm-1": 561, "symmetry": "Ag", "area_percent_of_strongest": 3, "kinetic_energy_and_motion": "O 100%; stretches Y–O"}, {"frequency_cm-1": 577, "symmetry": "Bg", "area_percent_of_strongest": 9, "kinetic_energy_and_motion": "O 95%; stretches Y–O"}, {"frequency_cm-1": 587, "symmetry": "Ag", "area_percent_of_strongest": 6, "kinetic_energy_and_motion": "O 96%; stretches Y–O"}, {"frequency_cm-1": 588, "symmetry": "Bg", "area_percent_of_strongest": 5, "kinetic_energy_and_motion": "O 95%; stretches Y–O"}], "optical_modes_by_where_symmetry_allows_them": {"Raman": "26Ag + 28Bg", "infrared": "31Au + 32Bu"}, "mean_electronic_permittivity": 3.79}, "ground_state": {"method": "r²SCAN", "program": "dft", "energy_above_hull_meV_per_atom": 13, "magnetic_order": "none"}, "notes_on_the_results": {"notes": ["The line at 372 cm⁻¹ is 79% as strong as the strongest, so the calculation's error could make them change places.", "In the vibration at 360 cm⁻¹, with the largest move of an atom taken as 0.1 Å, the first-order changes of length include −0.10 to +0.10 Å for Y–O (2.23 to 2.38 Å long, and changing most at 2.27) and −0.07 to +0.07 Å for La–O (2.39 to 2.43 Å long, and changing most at 2.43).", "A separate calculation of its harmonic spectrum, by frozen waves, found no imaginary mode at its own wavevectors."]}, "run_times": {"this_property": ["r²SCAN DFPT Γ-point phonons, permittivity and Born charges with their ground state (40 atoms, 24 k-points, further k-points of its own for the field's response): 3.0 min on 16 vCPUs (AMD EPYC).", "r²SCAN DFPT Raman tensors and χ⁽²⁾ with their ground state (40 atoms, 2×2×2 k-mesh, further k-points of its own for the field's response): 2.5 min on 16 vCPUs (AMD EPYC).", "Together these used 89 vCPU-minutes."]}}